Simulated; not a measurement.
{"material": "amorphous SiO₂/largely crystalline HfO₂ with an oxide layer of 75% Hg and 25% Ta", "family": "dipole layers between amorphous silica and largely crystalline hafnia", "design": {"dopant": "Hg", "codopant": "Ta", "share": 25}, "added_cations_1e14_per_cm2": {"Hg": 5.44, "Ta": 1.81}, "method": "Learned potentials made this structure. NEP89 quenched the two films, and PET-MAD relaxed them, and then, with every mass set to 25 u, melted the middle of the stack at 5000 K, held it at 3200 K for 4.5 ps, cooled it to 1400 K in 9 ps and then to 100 K, and relaxed it. r²SCAN at 500 eV (PAW, Γ point, dipole correction) then relaxed it for up to 12 steps, towards 0.12 eV/Å. Atoms tagged 0 stayed where the potentials put them, and those tagged 2 moved as one body. The undoped stacks' and crystalline oxides' values were calculated beforehand in the DFT code, with the same PAW files. A threshold shift is the vacuum step of a blank, which is the same stack with a layer of HfO₂, less this stack's.", "check_against_measurements": "This method missed its check: for six elements, differences between mean shifts were 0.32 V off, where 0.25 was allowed and predicting no change gives 0.44. That supports a large change's direction, and not its size. The other quantities are unchecked. No measured shift was compared for Hg.", "limits": "There is no silicon channel, gate metal or fixed charge, and the layer was put at the interface by hand. The potentials have no explicit long-range electrostatics. PET-MAD's energies favour large dipoles more than r²SCAN's do, so it probably exaggerates differences between layers. The slab's free faces can set its gap. The melt's height is fixed by an assumed volume for each oxide, which the added thickness mostly repeats.", "note": "This is one small glass. Its step scatters from glass to glass by 0.6 to 1.2 V, depending on the layer, so only the mean of many is a prediction. A state's shares are as the DFT code divides it among the atoms, and another division would give other shares.", "zero_of_the_shifts": "The blank only adds HfO₂ to HfO₂, which should shift nothing, yet its vacuum step lies 0.26 ± 0.05 V from that of the stack with no layer, for an unknown cause. So the zero of these shifts is unsure by about that much, and those from the blank were mostly more negative than the measured ones.", "r2SCAN": {"vacuum_step_hafnia_less_silica_eV": -1.482, "slab_gap_eV": 1.177, "highest_filled_state_shares": {"Si": 0.02, "O": 0.3, "Hf": 0.0, "Hg": 0.68, "Ta": 0.0}, "lowest_empty_state_shares": {"Si": 0.03, "O": 0.48, "Hf": 0.01, "Hg": 0.47, "Ta": 0.01}, "threshold_shift_V": -0.61, "largest_force_left_eV_per_angstrom": 0.143, "dopants": {"Hg": {"effective_coordination_number": 2.87, "oxygen_bond_angstrom": 2.252, "share_of_its_oxygens_on_Si": 0.79, "share_of_its_oxygens_on_Hf": 0.14}, "Ta": {"effective_coordination_number": 6.23, "oxygen_bond_angstrom": 2.012, "share_of_its_oxygens_on_Si": 0.0, "share_of_its_oxygens_on_Hf": 0.91}}, "Si_O_Si_bridges": 42, "oxygens_on_one_Si": 12, "O_O_bonds": 1}, "structure_from_the_learned_potentials": {"cell_angstrom": [10.5, 10.5, 29.0], "elements": "Si O Si Si Si O O O O Si O O Si O O O O O Si O O Si O O Si Si O Si O Si O O O O Si O O Si O Si O O O Si Si O Si Si Si O Si O O O Si O O O O O O O O Si O O O O O Si O O O Hf Hf Hf Hf Hf Hf O Hf O Hf O O O O O Hf Hf O O O O Hf O O O Hf O O O O O Hf O O O O Hf Hf Hf Hf O O O O O O O O Hf O Hf O O O Hf O O O O Hf O O O O Hf O Hf O O Hf O O O Hg Hg O O O Ta Hg O O O Hg Hg Ta O O O Hg", "tags": "1111011000111011111000110010011000100100011110010011110001100100001101111212212111112121222112222111121212112122121122111121122111221122222212221111111111111111111", "positions_angstrom": [[1.889, 7.41, 14.58], [6.091, 6.845, 15.934], [4.908, 8.92, 10.219], [2.598, 7.793, 9.265], [8.864, 7.868, 6.28], [10.161, 2.342, 11.721], [2.043, 7.505, 10.762], [5.533, 2.681, 6.618], [7.373, 4.471, 5.978], [2.384, 2.802, 8.833], [0.7, 0.182, 14.365], [9.248, 4.197, 10.225], [3.081, 7.417, 12.017], [10.433, 10.126, 8.509], [5.221, 10.478, 10.534], [8.804, 1.136, 9.808], [1.724, 3.694, 19.833], [3.155, 1.601, 9.635], [7.662, 7.611, 9.262], [9.747, 3.645, 5.329], [7.304, 3.575, 8.422], [9.928, 2.061, 5.709], [6.154, 8.186, 9.502], [9.107, 0.217, 12.49], [4.35, 5.27, 8.738], [6.373, 3.944, 7.128], [3.524, 9.118, 9.362], [0.784, 9.171, 7.496], [3.167, 4.187, 8.618], [1.749, 5.096, 13.053], [0.79, 4.727, 11.806], [6.188, 0.344, 5.599], [8.029, 0.079, 7.444], [1.421, 7.861, 8.182], [0.119, 3.616, 10.862], [2.064, 2.247, 7.37], [4.922, 0.519, 7.952], [4.295, 9.768, 16.565], [10.311, 8.581, 6.36], [8.949, 4.845, 6.111], [3.718, 6.763, 8.817], [8.704, 8.364, 10.24], [10.488, 6.202, 18.28], [8.439, 4.657, 8.927], [4.726, 1.124, 9.456], [1.906, 10.106, 6.813], [2.13, 1.106, 6.237], [8.804, 1.477, 11.427], [5.07, 1.144, 6.452], [5.334, 5.141, 7.469], [1.655, 10.142, 15.576], [7.447, 2.225, 11.947], [5.591, 2.412, 9.611], [7.673, 5.989, 9.437], [7.746, 10.481, 5.839], [3.649, 1.097, 5.653], [9.071, 6.394, 5.605], [5.069, 5.156, 10.217], [5.314, 2.213, 15.724], [9.815, 1.931, 7.338], [0.899, 1.515, 5.238], [1.651, 0.559, 16.893], [9.45, 4.824, 7.668], [9.256, 0.728, 8.277], [8.181, 7.773, 7.765], [7.981, 8.925, 5.399], [3.106, 5.852, 12.481], [8.749, 8.855, 20.013], [8.751, 1.072, 5.122], [9.578, 0.363, 14.097], [4.511, 8.059, 11.566], [1.057, 3.145, 9.658], [2.01, 8.952, 19.736], [7.017, 8.999, 23.449], [3.618, 4.55, 19.73], [8.767, 6.415, 22.35], [5.264, 1.164, 22.348], [4.316, 6.502, 16.75], [5.265, 6.413, 22.351], [5.287, 4.699, 16.927], [6.941, 4.878, 19.826], [8.678, 0.901, 20.263], [8.668, 2.186, 18.657], [1.631, 6.278, 20.252], [1.764, 10.294, 23.819], [8.846, 6.246, 20.224], [0.02, 5.007, 21.871], [8.567, 6.854, 16.532], [0.016, 9.002, 23.45], [1.765, 6.414, 22.355], [0.012, 10.256, 21.866], [1.755, 0.931, 20.067], [3.465, 2.897, 18.186], [3.513, 10.251, 21.864], [0.016, 3.75, 23.452], [7.016, 2.277, 22.06], [1.763, 2.6, 23.875], [5.192, 5.91, 20.279], [7.458, 8.477, 15.735], [7.653, 8.883, 17.837], [0.0, 8.611, 18.257], [8.767, 7.851, 23.877], [8.744, 3.676, 20.0], [5.265, 10.292, 23.821], [6.997, 10.025, 19.656], [0.016, 7.532, 22.06], [4.326, 0.379, 17.793], [6.981, 1.109, 18.24], [8.763, 10.293, 23.825], [3.828, 10.052, 19.74], [8.767, 1.164, 22.35], [3.516, 9.0, 23.448], [0.062, 10.065, 19.733], [1.765, 7.854, 23.878], [5.263, 0.898, 20.255], [7.403, 3.638, 17.694], [7.017, 10.25, 21.864], [3.515, 7.526, 22.062], [5.361, 8.875, 19.729], [3.681, 8.412, 17.39], [7.36, 7.554, 13.842], [5.385, 2.414, 17.811], [0.015, 2.284, 22.057], [1.561, 2.102, 18.256], [8.774, 9.707, 14.903], [7.016, 7.526, 22.061], [8.762, 5.042, 23.822], [1.683, 7.384, 18.577], [5.455, 3.526, 19.558], [3.289, 10.104, 15.313], [5.266, 2.6, 23.874], [3.512, 4.999, 21.868], [0.038, 4.831, 19.783], [3.128, 5.873, 18.25], [7.013, 5.0, 21.866], [3.514, 2.277, 22.061], [5.263, 5.041, 23.824], [3.514, 3.748, 23.452], [8.767, 2.601, 23.877], [1.763, 1.166, 22.346], [0.782, 3.516, 17.012], [5.266, 7.851, 23.875], [7.016, 3.748, 23.45], [1.765, 5.043, 23.831], [1.282, 8.495, 15.645], [10.216, 0.964, 18.342], [7.206, 2.058, 14.896], [3.016, 1.044, 12.493], [7.197, 6.256, 18.43], [10.288, 3.504, 18.092], [0.944, 6.245, 13.939], [8.843, 7.471, 18.568], [6.206, 3.691, 11.095], [2.51, 8.234, 13.308], [2.13, 3.765, 13.857], [9.172, 1.826, 14.648], [6.763, 5.541, 12.962], [3.772, 3.032, 14.683], [7.203, 5.312, 16.542], [5.74, 9.523, 15.926], [3.047, 6.543, 15.326], [7.58, 4.554, 14.945], [8.19, 8.156, 12.141]]}, "structure_after_r2SCAN": {"cell_angstrom": [10.5, 10.5, 29.0], "elements": "Si O Si Si Si O O O O Si O O Si O O O O O Si O O Si O O Si Si O Si O Si O O O O Si O O Si O Si O O O Si Si O Si Si Si O Si O O O Si O O O O O O O O Si O O O O O Si O O O Hf Hf Hf Hf Hf Hf O Hf O Hf O O O O O Hf Hf O O O O Hf O O O Hf O O O O O Hf O O O O Hf Hf Hf Hf O O O O O O O O Hf O Hf O O O Hf O O O O Hf O O O O Hf O Hf O O Hf O O O Hg Hg O O O Ta Hg O O O Hg Hg Ta O O O Hg", "tags": "1111011000111011111000110010011000100100011110010011110001100100001101111212212111112121222112222111121212112122121122111121122111221122222212221111111111111111111", "positions_angstrom": [[1.598, 7.528, 14.456], [5.661, 6.869, 15.801], [4.892, 8.915, 10.227], [2.593, 7.789, 9.26], [8.864, 7.868, 6.28], [10.089, 2.318, 11.72], [2.014, 7.496, 10.741], [5.533, 2.681, 6.618], [7.373, 4.471, 5.978], [2.384, 2.802, 8.833], [0.318, 0.304, 14.341], [9.22, 4.157, 10.214], [3.011, 7.449, 12.027], [10.433, 10.126, 8.509], [5.223, 10.475, 10.52], [8.756, 1.146, 9.782], [1.22, 3.67, 19.753], [3.154, 1.606, 9.638], [7.654, 7.61, 9.258], [9.747, 3.645, 5.329], [7.304, 3.575, 8.422], [9.928, 2.061, 5.709], [6.139, 8.162, 9.526], [8.845, 0.236, 12.451], [4.35, 5.27, 8.738], [6.373, 3.944, 7.128], [3.514, 9.114, 9.366], [0.784, 9.171, 7.496], [3.167, 4.187, 8.618], [1.578, 5.189, 13.044], [0.778, 4.698, 11.736], [6.188, 0.344, 5.599], [8.029, 0.079, 7.444], [1.421, 7.861, 8.182], [0.09, 3.568, 10.842], [2.064, 2.247, 7.37], [4.922, 0.519, 7.952], [3.91, 9.816, 16.47], [10.311, 8.581, 6.36], [8.949, 4.845, 6.111], [3.718, 6.763, 8.817], [8.684, 8.376, 10.241], [9.984, 6.157, 18.212], [8.439, 4.658, 8.919], [4.713, 1.126, 9.449], [1.906, 10.106, 6.813], [2.13, 1.106, 6.237], [8.714, 1.5, 11.385], [5.07, 1.144, 6.452], [5.334, 5.141, 7.469], [1.275, 10.219, 15.517], [7.363, 2.286, 11.88], [5.569, 2.43, 9.582], [7.671, 5.987, 9.447], [7.746, 10.481, 5.839], [3.649, 1.097, 5.653], [9.071, 6.394, 5.605], [5.039, 5.161, 10.235], [4.906, 2.172, 15.855], [9.815, 1.931, 7.338], [0.899, 1.515, 5.238], [1.249, 0.54, 16.885], [9.45, 4.824, 7.668], [9.256, 0.728, 8.277], [8.181, 7.773, 7.765], [7.981, 8.925, 5.399], [2.999, 5.898, 12.545], [8.257, 8.79, 19.936], [8.751, 1.072, 5.122], [9.195, 0.379, 14.084], [4.461, 8.061, 11.577], [1.036, 3.103, 9.644], [1.526, 8.903, 19.631], [6.519, 8.947, 23.362], [3.119, 4.552, 19.639], [8.269, 6.363, 22.264], [4.767, 1.111, 22.261], [3.9, 6.582, 16.714], [4.767, 6.36, 22.265], [4.819, 4.778, 16.89], [6.443, 4.854, 19.734], [8.212, 0.836, 20.18], [8.202, 2.155, 18.611], [1.131, 6.226, 20.168], [1.266, 10.242, 23.732], [8.335, 6.192, 20.13], [-0.478, 4.954, 21.784], [8.101, 6.796, 16.467], [-0.482, 8.95, 23.363], [1.267, 6.361, 22.268], [-0.486, 10.203, 21.779], [1.269, 0.885, 19.987], [2.976, 2.89, 18.128], [3.016, 10.198, 21.777], [-0.482, 3.697, 23.365], [6.519, 2.224, 21.973], [1.265, 2.548, 23.789], [4.696, 5.896, 20.174], [7.045, 8.469, 15.68], [7.179, 8.849, 17.742], [-0.496, 8.578, 18.171], [8.269, 7.798, 23.79], [8.248, 3.626, 19.969], [4.767, 10.24, 23.734], [6.53, 9.967, 19.587], [-0.481, 7.48, 21.973], [3.898, 0.368, 17.739], [6.56, 1.038, 18.183], [8.266, 10.24, 23.738], [3.333, 9.98, 19.656], [8.269, 1.112, 22.263], [3.018, 8.947, 23.362], [-0.42, 10.027, 19.642], [1.268, 7.801, 23.792], [4.758, 0.891, 20.117], [6.898, 3.647, 17.706], [6.52, 10.197, 21.778], [3.017, 7.473, 21.976], [4.886, 8.84, 19.674], [3.304, 8.481, 17.288], [7.139, 7.515, 13.758], [4.897, 2.269, 17.936], [-0.483, 2.231, 21.97], [1.09, 2.094, 18.216], [8.406, 9.687, 14.847], [6.519, 7.474, 21.974], [8.265, 4.989, 23.735], [1.165, 7.319, 18.51], [4.943, 3.508, 19.56], [2.902, 10.214, 15.241], [4.768, 2.548, 23.787], [3.014, 4.946, 21.782], [-0.476, 4.771, 19.714], [2.651, 5.905, 18.156], [6.515, 4.948, 21.779], [3.017, 2.224, 21.974], [4.766, 4.989, 23.737], [3.016, 3.696, 23.365], [8.269, 2.548, 23.791], [1.265, 1.113, 22.26], [0.282, 3.474, 16.945], [4.768, 7.799, 23.788], [6.518, 3.695, 23.363], [1.268, 4.99, 23.744], [0.909, 8.58, 15.489], [9.748, 0.941, 18.266], [6.749, 1.959, 15.001], [3.592, 1.212, 12.67], [6.67, 6.266, 18.347], [9.771, 3.49, 18.003], [0.671, 6.412, 13.71], [8.36, 7.415, 18.497], [6.185, 3.714, 11.051], [2.388, 8.319, 13.256], [1.819, 3.978, 14.048], [8.688, 1.818, 14.614], [6.748, 5.555, 12.889], [3.407, 3.161, 14.894], [6.698, 5.285, 16.486], [5.354, 9.578, 15.815], [2.645, 6.612, 15.286], [6.998, 4.481, 14.876], [8.062, 8.158, 12.11]]}, "run_times": ["melt and quench of 2 cells with the learned potential PET-MAD, 64 runs (163 atoms): 2,090 to 4,747 s each on 4 vCPUs (AMD EPYC, Intel Xeon).", "r²SCAN relaxation, 121 runs (163 atoms): 178 to 1,068 s each on 16 vCPUs (AMD EPYC, Intel Xeon).", "HSE06 single point, 3 runs (163 atoms): 569 to 988 s each on 16 vCPUs (AMD EPYC, Intel Xeon)."]}